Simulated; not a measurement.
{"formula": "Cs3RbCd2Sn2", "space_group": "Pm", "property": "Bader charges", "method": {"name": "r²SCAN, with Bader's analysis of the density", "program": "our DFT code", "known_error": "In our tests on over 100 crystals, our DFT code's and VASP's mean charges of an element differed by 0.01 e in the median, and by about 0.3 e at most, in perchlorates, where our DFT code's match a calculation with all the electrons."}, "notes": ["A Bader charge is not an oxidation state: in a salt it's usually smaller, and in an alloy it also counts how the atoms share the space.", "Our own script averages the atoms' charges, and gives any maximum of the density on a bond between two like atoms of a non-metal or metalloid to those atoms.", "The values leave out spin–orbit coupling."], "caution": "The crystal's structure or ground state is in some doubt; see the notes after the results.", "values": {"mean_charges_e": {"Cs": 0.67, "Rb": 0.72, "Cd": -0.3, "Sn": -1.06}, "mean_basin_volumes_Å3": {"Cs": 45.1, "Rb": 35.5, "Cd": 40.7, "Sn": 56.6}}, "structure": {"cell": {"a": 7.262, "b": 6.952, "c": 7.577, "beta": 107.23}, "sites": [["Cs", "1a", 0, 0, 0], ["Cs", "1a", 0.345, 0, 0.6722], ["Cs", "1b", 0.0641, 0.5, 0.3619], ["Rb", "1b", 0.7245, 0.5, 0.6925], ["Cd", "2c", 0.5315, 0.249, 0.1864], ["Sn", "1a", 0.7741, 0, 0.4346], ["Sn", "1b", 0.3028, 0.5, 0.9288]], "relaxed_in": "r²SCAN", "starting_structure": "a calculated one from the Open Quantum Materials Database"}, "ground_state": {"method": "r²SCAN", "program": "our DFT code", "energy_above_hull_meV_per_atom": 2, "magnetic_order": "none"}, "notes_on_the_results": {"notes": ["The remaining notes are on the crystal's structure and ground state.", "In r²SCAN, a gap as narrow as this crystal's is often half the real one, or less."]}, "run_times": {"this_property": ["Our DFT code, r²SCAN single point with Bader charges (8 atoms, 120 k-points): 1.7 min on 4 vCPUs (Intel Xeon)."]}}